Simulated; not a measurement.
{"formula": "Lu2TiSnO7", "space_group": "Fd-3m", "property": "random alloy", "of": {"alloy": "Lu2(Ti1-xSnx)2O7", "x": 0.5}, "method": {"name": "r²SCAN on a special quasirandom cell of 110 atoms, at 0 K and without the entropy of mixing; the gap is HSE06's without spin–orbit coupling, self-consistent on one k-point, plus what a dense mesh adds in the end members, and with degenerate band edges averaged", "program": "The DFT code, and icet 4.0 for the arrangement", "known_error": "In our tests on seven alloys with a gap and no moments, whose interaction parameters were between 0 and 0.25 eV, those lay 0.03 eV from measured or fitted values on average, usually above."}, "notes": ["The distances are means over each shared site's 6 nearest atoms."], "values": {"band_gap_eV": null, "end_members_gaps_in_this_structure_eV": {"Lu2Ti2O7": 4.32, "Lu2Sn2O7": 4.42}, "mixing_energy_meV_per_atom": 4.5, "interaction_parameter_eV_per_shared_site": 0.1, "formation_energy_eV_per_atom": -3.19, "density_g_per_cm3": 7.95, "volume_Å3_per_atom": 11.94, "volume_above_vegards_law_percent": 0.4, "mean_nearest_neighbour_distances_Å": {"Ti–O": 1.95, "Sn–O": 2.04}}, "structure": {"origin_choice": 2, "cell": {"a": 10.165}, "sites": [["Lu", "16c", 0, 0, 0], [{"Ti": 0.5, "Sn": 0.5}, "16d", 0.5, 0.5, 0.5], ["O", "8a", 0.125, 0.125, 0.125], ["O", "48f", 0.4149, 0.125, 0.125]], "relaxed_in": "r²SCAN", "starting_structure": "one between the relaxed Lu2Ti2O7 and Lu2Sn2O7, both begun in the structure of Lu2Ti2O7, which is a calculated one from the Materials Project"}, "ground_state": {"method": "r²SCAN", "program": "dft", "energy_above_hull_meV_per_atom": 14}, "notes_on_the_results": {"notes": ["Its gap in HSE06 has no value. Taken as they stand, this cell's levels give 4.78 eV, but that is 0.4 eV above the line between the end members' gaps, and so small a cell probably lacks the clusters that would narrow it.", "Among measured and predicted phases the hull is of Lu2Sn2O7 (Fd-3m) and Lu2Ti2O7 (P2_1), and lies 9 meV per atom below the end members in this structure, from which the mixing energy is taken.", "The structure is the supercell's average, in Lu2Ti2O7's symmetry, and the atoms lie up to 0.40 Å from its sites. A learned potential took the relaxation's first steps, and DFT finished it.", "The formation energy is relative to hcp Lu (ferromagnetic in r²SCAN, unlike the real metal; the moments lower that metal by about 25 meV per Lu atom), grey Sn, ω-Ti (lower in r²SCAN than its usual form) and O₂ molecules."]}, "run_times": {"this_property": ["r²SCAN single point (22 atoms, 4×4×4 k-mesh, spin-polarised): 3 s on one H100 GPU.", "r²SCAN single point (22 atoms, 6×6×6 k-mesh): 14 s on 4 vCPUs (Intel Xeon 6975P-C).", "r²SCAN relaxation (22 atoms, 4×4×4 k-mesh, 5 steps): 19 s on 4 vCPUs (Intel Xeon Platinum 8488C).", "r²SCAN single point with band energies, 2 runs (22 atoms, 4×4×4 k-mesh): 11 s (bands at 5 k-points) and 12 s (bands at 20 k-points) on 4 vCPUs.", "The learned potential PET-MAD, first guess at the structure, which DFT may not use (22 atoms): 17 s on 4 vCPUs (AMD EPYC).", "r²SCAN single point, 5 runs (22 atoms): from 11 s (5×5×5 k-mesh) to 23 s (40 k-points) on 4 vCPUs (Intel Xeon), summing to 95 s.", "r²SCAN relaxation, 3 runs (22 atoms): from 11 s (3×3×3 k-mesh, 2 steps) to 18 s (4×4×4 k-mesh, 4 steps) on 4 vCPUs (Intel Xeon), summing to 45 s.", "r²SCAN relaxation (110 atoms, 2×2×2 k-mesh, 7 steps): 3.1 min on 16 vCPUs (Intel Xeon).", "r²SCAN single point with band energies, 4 runs (22 atoms): from 10 s (5 k-points, bands at 3 k-points) to 19 s (4×4×4 k-mesh, bands at 20 k-points) on 4 vCPUs (Intel Xeon), summing to 53 s.", "r²SCAN single point with band energies (110 atoms, 1 k-point, bands at 16 k-points): 93 s on 16 vCPUs (Intel Xeon).", "The learned potential PET-MAD, relaxations of the shaken end members, with the choice of their supercell (110 atoms): 51 s on 4 vCPUs (Intel Xeon).", "HSE06 single point with band energies, 4 runs (22 atoms, bands at 3 k-points): from 25 s (3×3×3 k-mesh) to 59 s (5 k-points) on 16 vCPUs (Intel Xeon), summing to 2.8 min.", "icet and the learned potential PET-MAD, search for a special quasirandom structure, and its relaxation to start DFT from (110 atoms): 1.8 min on 4 vCPUs (AMD EPYC).", "r²SCAN+SOC single point with band energies, 2 runs (22 atoms, 5 k-points, bands at 3 k-points): 25 to 28 s each on 4 vCPUs (Intel Xeon).", "HSE06 single point with unfolded bands (110 atoms, 1 k-point, bands at 3 k-points): 63 min on 16 vCPUs (Intel Xeon).", "Together these used 19 vCPU-hours and 3 s of an H100.", "Its runs, timed or not, include those on its pure end members."]}}